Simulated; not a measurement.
{"material": "GaN with Sc on 33.3% of the cation sites, as a (0001) film at -2% biaxial strain", "series": ["GaN with n Sc on cation sites, in a cell of 48 formula units, as a film at -2% strain: the number n changes", "GaN with 16 Sc on cation sites, in a cell of 48 formula units, as a film: the strain changes", "GaN with 16 X on cation sites, in a cell of 48 formula units, as a film at -2% strain: the element X changes"], "method": "Plane-wave PAW DFT in our DFT code, with static nuclei, in a neutral periodic cell of 48 formula units, Ga32Sc16N48. Structures were searched with the learned potential PET-MAD, which also proposed the steps, and relaxed on r²SCAN+rVV10's forces at the k-point (¼, ¼, ¼). Values in r²SCAN, PBEsol and LDA are each relaxed again in that functional, on its own lattice, and HSE06's are single points on the r²SCAN+rVV10 structures. Energies, gaps and charges are taken on four k-points that include Γ, after a search for lower electronic states, which also tries spin in the main method, and in the others if the gap is narrow. A gap is between the last filled and the first empty level there, a defect's included. The smooth cutoff is centred at 570 eV, or 510 eV in HSE06. The film is a bulk cell with no surfaces, whose plane is held at this strain from the same composition's stress-free wurtzite phase (positive is tensile). Its height is free. The cations are in one fixed quasi-random arrangement. Coordinations are Hoppe's effective ones, with their weighted bond lengths. The layered structure is the wurtzite's own cell, relaxed with each column's mean buckling held at zero, so it needn't be a minimum. Two cells' levels are lined up by the mean electrostatic potential at their N atoms. There is no vibrational, surface or interface energy.", "known_errors": ["The checks against measurements give mean differences, for r²SCAN+rVV10 unless another method is named. Our marks were set beforehand. A value's is in brackets, and changes between compositions or stresses have to be within 50% of their size, with 80% going the right way.", "The lattice constant a, against AlScN and GaScN films: 0.8% off on 13 values (mark 1%); the changes are 31% off; 9 of 9 go the right way. This met our marks.", "The ratio c/a, against AlScN, AlBN, GaScN and ZnMgO films: 0.9% off on 20 values (mark 1.5%); the changes are 33% off; 12 of 12 go the right way. This met our marks.", "The HSE06 gap, against AlScN, AlBN, AlYN and ZnMgO films: 12% off on 13 values (mark 10%); the changes are 39% off; 7 of 8 go the right way. This missed our marks.", "The dopant's share past which rock salt is lower than wurtzite, against where it first appears in films: 33% off on 4 values (mark 25%). This missed our marks. It's 49% against 35 to 40% in AlScN, 37% against 58% in ZnMgO, and 19% against 30% in AlCrN.", "Other dopants weren't checked, nor the effects of vacancies or strain.", "VASP's r²SCAN+rVV10 differs by 1% on 7 energies (of 339 meV per formula unit on average).", "In undoped crystals, on 33 energies (of 350 meV per formula unit on average), the differences from the RPA are 3% for r²SCAN+rVV10, 5% for r²SCAN, 9% for PBEsol, 6% for LDA and 4% for HSE06.", "A doped cell's stress-free phases are searched twice, the second time harder. So a lower form may remain.", "Another quasi-random arrangement of the dopants changed 36 energies between phases by 5% on average, and 27 meV per formula unit at most."], "energy_over_the_wurtzite_phase_meV_per_formula_unit": {"layered hexagonal (held flat)": {"r²SCAN+rVV10": 447.9, "r²SCAN": 444.2, "PBEsol": 425.1, "LDA": 442.8, "HSE06": 451.2, "methods_agree_on_the_sign": "yes"}}, "lowest_of_these": {"r²SCAN+rVV10": "wurtzite", "r²SCAN": "wurtzite", "PBEsol": "wurtzite", "LDA": "wurtzite", "HSE06": "wurtzite"}, "changes": {"from": "GaN with Sc on 33.3% of the cation sites, as a (0001) film at 0% biaxial strain", "the layered hexagonal (held flat) phase's energy over the wurtzite phase's, in meV per formula unit": {"r²SCAN+rVV10": 128.0, "r²SCAN": 119.7, "PBEsol": 125.0, "LDA": 134.2, "HSE06": 122.0, "methods_agree_on_the_sign": "yes"}, "the wurtzite phase's gap, in eV": {"r²SCAN+rVV10": 0.19, "r²SCAN": 0.19, "PBEsol": 0.18, "LDA": 0.18, "HSE06": 0.22, "methods_agree_on_the_sign": "yes"}, "the wurtzite phase's last filled and first empty levels, in eV": {"HSE06": [-0.14, 0.09]}}, "phases": {"wurtzite": {"search": "PET-MAD relaxed 17 starts, of which 17 kept this phase, and r²SCAN+rVV10 refined 1.", "r²SCAN+rVV10": {"a_A": 3.233, "c_A": 5.296, "c_over_a": 1.638, "mean_u": 0.3776, "least_and_most_buckling_of_a_column_A": [0.53, 0.71], "volume_per_cation_site_A3": 23.97, "by_element": {"Ga": {"coordination": 4.0, "bond_A": 1.945, "bader_charge_e": 1.65}, "Sc": {"coordination": 4.0, "bond_A": 2.06, "bader_charge_e": 1.88}, "N": {"coordination": 3.9, "bond_A": 1.976, "bader_charge_e": -1.73}}, "mean_stress_in_the_plane_GPa": -6.3}, "r²SCAN": {"a_A": 3.238, "c_A": 5.31}, "PBEsol": {"a_A": 3.233, "c_A": 5.299}, "LDA": {"a_A": 3.204, "c_A": 5.251}, "gap_eV": {"r²SCAN+rVV10": 3.12, "r²SCAN": 3.13, "PBEsol": 2.67, "LDA": 2.86, "HSE06": 3.96}}, "layered hexagonal (held flat)": {"r²SCAN+rVV10": {"a_A": 3.233, "c_A": 5.045, "c_over_a": 1.56, "mean_u": 0.5, "least_and_most_buckling_of_a_column_A": [0.0, 0.0], "volume_per_cation_site_A3": 22.83, "by_element": {"Ga": {"coordination": 3.1, "bond_A": 1.83, "bader_charge_e": 1.67}, "Sc": {"coordination": 3.8, "bond_A": 2.011, "bader_charge_e": 1.87}, "N": {"coordination": 3.1, "bond_A": 1.873, "bader_charge_e": -1.74}}, "mean_stress_in_the_plane_GPa": -30.5}, "r²SCAN": {"a_A": 3.238, "c_A": 5.131}, "PBEsol": {"a_A": 3.233, "c_A": 5.04}, "LDA": {"a_A": 3.204, "c_A": 4.962}, "gap_eV": {"r²SCAN+rVV10": 2.72, "r²SCAN": 2.69, "PBEsol": 2.27, "LDA": 2.4, "HSE06": 3.47}, "last_filled_and_first_empty_levels'_shifts_from_the_wurtzite_phase_eV": {"HSE06": [0.71, 0.22]}}}, "r²SCAN+rVV10_structure_of_the_wurtzite_phase": {"cell_A": [[9.699, 0.0, 0.0], [0.0, 11.2, 0.0], [0.0, 0.0, 10.593]], "fractional_positions": {"Ga": "0.9984 0.0071 0.9986; 0.1665 0.2458 0.9992; 0.9981 0.1621 0.2491; 0.9953 0.0051 0.5012; 0.1579 0.2524 0.5009; 0.9961 0.1686 0.7503; 0.1646 0.4145 0.7511; 0.9952 0.6688 0.2561; 0.1600 0.9217 0.2534; 0.9943 0.4970 0.5068; 0.9962 0.6673 0.7462; 0.1612 0.9196 0.7495; 0.3327 0.1677 0.2569; 0.5050 0.4112 0.2540; 0.5075 0.2495 0.4979; 0.3359 0.4971 0.0043; 0.5014 0.7483 0.9974; 0.5068 0.9192 0.2549; 0.5083 0.7504 0.5039; 0.5039 0.9146 0.7463; 0.8320 0.2476 0.9972; 0.6695 0.1626 0.2560; 0.6721 0.9985 0.5016; 0.8330 0.2488 0.5031; 0.6716 0.1647 0.7462; 0.8328 0.4145 0.7489; 0.6626 0.4997 0.9979; 0.8361 0.9192 0.2551; 0.6741 0.5010 0.5040; 0.8313 0.7510 0.5037; 0.6716 0.6686 0.7485; 0.8374 0.9198 0.7464", "Sc": "0.1630 0.4113 0.2462; 0.9973 0.4954 0.9905; 0.1585 0.7537 0.0019; 0.1603 0.7524 0.4968; 0.3324 0.9985 0.0057; 0.5017 0.2534 0.0051; 0.3360 0.0007 0.4890; 0.3305 0.1640 0.7431; 0.5057 0.4164 0.7469; 0.3369 0.6705 0.2436; 0.3347 0.4966 0.4951; 0.3335 0.6686 0.7536; 0.6697 0.0003 0.9978; 0.8306 0.4126 0.2510; 0.8316 0.7527 0.9956; 0.6682 0.6687 0.2514", "N": "0.9977 0.0008 0.1856; 0.1651 0.2360 0.1842; 0.9959 0.1676 0.4357; 0.1535 0.4151 0.4409; 0.9995 0.0053 0.6860; 0.1539 0.2534 0.6849; 0.9990 0.1709 0.9361; 0.1769 0.4095 0.9385; 0.9965 0.5088 0.1851; 0.1567 0.7564 0.2004; 0.9867 0.6591 0.4409; 0.1534 0.9254 0.4352; 0.9991 0.4996 0.6945; 0.1575 0.7548 0.6943; 0.9965 0.6647 0.9277; 0.1577 0.9255 0.9337; 0.3351 0.0000 0.2083; 0.5024 0.2447 0.2025; 0.3313 0.1815 0.4426; 0.5160 0.4133 0.4393; 0.3331 0.9878 0.6864; 0.5096 0.2433 0.6817; 0.3306 0.1682 0.9385; 0.4984 0.4235 0.9406; 0.3420 0.4917 0.1916; 0.5053 0.7629 0.1800; 0.3426 0.6729 0.4409; 0.5151 0.9115 0.4380; 0.3260 0.4963 0.6892; 0.5109 0.7516 0.6869; 0.3344 0.6632 0.9534; 0.5001 0.9087 0.9300; 0.6700 0.0005 0.1963; 0.8331 0.2392 0.1829; 0.6708 0.1633 0.4409; 0.8333 0.4131 0.4481; 0.6697 0.9994 0.6877; 0.8336 0.2497 0.6876; 0.6711 0.1699 0.9295; 0.8201 0.4099 0.9340; 0.6597 0.4964 0.1819; 0.8403 0.7577 0.1919; 0.6698 0.6654 0.4473; 0.8358 0.9165 0.4413; 0.6789 0.5065 0.6867; 0.8345 0.7540 0.6895; 0.6596 0.6618 0.9338; 0.8430 0.9237 0.9289"}}, "run_times": ["one phase's search with PET-MAD, and its r²SCAN+rVV10 relaxations in our DFT code (96 atoms): 135 s on 4 vCPUs (AMD EPYC).", "one phase's search with PET-MAD, and its r²SCAN+rVV10 relaxations in our DFT code (96 atoms): 121 s on 8 vCPUs (AMD EPYC).", "one phase's r²SCAN+rVV10 relaxations in our DFT code as a clamped film, with starts and steps from PET-MAD (96 atoms): 98 s on 8 vCPUs (AMD EPYC).", "one route's r²SCAN+rVV10 relaxations and elastic bands in our DFT code, with starts and steps from PET-MAD (96 atoms): 834 s on 8 vCPUs (AMD EPYC).", "r²SCAN+rVV10 single points in our DFT code, with a search for lower electronic states and Bader charges (96 atoms): 755 s on 8 vCPUs (Intel Xeon).", "the phases, bands and saddle relaxed again in r²SCAN, in our DFT code, with steps from PET-MAD (96 atoms): 610 s on 8 vCPUs (AMD EPYC).", "r²SCAN single points in our DFT code, with a search for lower electronic states (96 atoms): 262 s on 8 vCPUs (AMD EPYC).", "the phases, bands and saddle relaxed again in PBEsol, in our DFT code, with steps from PET-MAD (96 atoms): 402 s on 8 vCPUs (AMD EPYC).", "PBEsol single points in our DFT code, with a search for lower electronic states (96 atoms): 67 s on 8 vCPUs (AMD EPYC).", "the phases, bands and saddle relaxed again in LDA, in our DFT code, with steps from PET-MAD (96 atoms): 509 s on 8 vCPUs (Intel Xeon).", "LDA single points in our DFT code, with a search for lower electronic states (96 atoms): 79 s on 8 vCPUs (Intel Xeon).", "HSE06 single points in our DFT code, with a search for lower electronic states (96 atoms): 2,681 s on 16 vCPUs (Intel Xeon)."]}